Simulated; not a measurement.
{"formula": "BaCu2SnS4", "space_group": "P3_121", "property": "point defect", "of": {"defect": "S vacancy", "site": ["S", "6c", 0.0601, 0.5582, 0.0469]}, "method": {"name": "HSE06 supercell at one k-point, with the atoms held where r²SCAN left them after a search in PBEsol, and corrected for its size", "program": "VASP 6.6.1, with our DFT code for the band gap and the permittivities, and pydefect 0.10.1 for the correction", "known_error": "Seven anion vacancies' levels were 0.5 eV from measured ones on average."}, "notes": ["The remaining notes are on the crystal's structure and ground state.", "r²SCAN puts Cu's and Ag's filled d levels too high, so such a compound's gap is typically 0.6 to 1.1 eV too narrow, and can close."], "caution": "Some of these results are doubtful; see the notes after them.", "values": {"host_band_gap_eV": 1.6, "stable_charges": [0], "further_charges_may_be_stable": true, "transition_levels": []}, "structure": {"cell": {"a": 6.389, "c": 15.718}, "sites": [["Ba", "3a", 0.4261, 0, "1/3"], ["Cu", "6c", 0.0635, 0.4321, 0.4214], ["Sn", "3b", 0.2945, 0, "5/6"], ["S", "6c", 0.0601, 0.5582, 0.0469], ["S", "6c", 0.1124, 0.7653, 0.502]], "relaxed_in": "r²SCAN", "starting_structure": "a calculated one from the Materials Project"}, "ground_state": {"method": "r²SCAN", "program": "our DFT code", "energy_above_hull_meV_per_atom": 0, "magnetic_order": "none"}, "notes_on_the_results": {"notes": ["Charges from +2 to 0 were calculated, in a supercell of 72 atoms whose images lie 11.1 Å apart. There, at one mean-value k-point, away from Γ, VASP relaxed seven defect structures with PBEsol, and then, with r²SCAN, the best at each charge that the defect held. A relaxation stops, often at its first step in the second functional, once it is predicted to gain under 4 meV more in the first or 8 meV in the second, and that gain is counted. One that runs out of steps may have up to 50 meV left. The size correction (after Kumagai and Oba) uses a static permittivity of 11.2 to 11.8 by axis. Of two sites it is on the one that is lowest at a charge of +2, by 0.03 eV in PBEsol. Its other charges were started only there, and on another site its levels may differ.", "VASP then ran HSE06 on one of the defect's structures and on the perfect cell, with the atoms held. Those are the states that were stable in r²SCAN or might become so, and the hybrid hasn't tested any other charge. The valence-band top is the perfect cell's highest level, moved by r²SCAN's step from its k-point to the true top, and the gap of 1.6 eV is HSE06's by our DFT code. These values leave out spin–orbit coupling, which narrows the ground state's gap by 0.02 eV.", "The defect is neutral at every Fermi level, with no level found in the gap. No positive state was found to be stable in the gap. No negative state was found to be stable in the gap.", "Counting from the valence-band top, the study from r²SCAN's energies, in the same gap, has no level in the gap.", "At a charge of 0, its 2 nearest Cu (at first 2.32 to 2.37 Å away) move about 0.5 Å outwards, and its nearest Sn (at first 2.43 Å away) moves about 0.45 Å inwards.", "No run was made at a negative charge, since the search stops where PBEsol shows no level of the defect's own for more electrons, so such a state isn't ruled out."]}, "run_times": {"this_property": ["Our DFT code, HSE06 single point with band energies (24 atoms, 36 k-points, bands at 1 k-point): 5.0 min on 16 vCPUs (AMD EPYC).", "Our DFT code, r²SCAN single point with band energies (24 atoms, 50 k-points, bands at 4 k-points): 34 s on 4 vCPUs (AMD EPYC).", "Our DFT code, r²SCAN DFPT Γ-point phonons, permittivity and Born charges with their ground state (24 atoms, 72 k-points, further k-points of its own for the field's response): 6.9 min on 16 vCPUs (Intel Xeon 6975P-C).", "pydefect, finite-size charge corrections, 4 runs: 3 s each on 4 vCPUs (AMD EPYC), summing to 12 s.", "Its runs, timed or not, include those on the perfect crystal, and the semilocal search for the defect's structures."]}}